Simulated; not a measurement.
{"formula": "SrBi6O4(PO4)4", "space_group": "P-1", "property": "point defect", "of": {"defect": "Cl on O's site", "site": ["O", "2i", 0.3226, 0.9057, 0.9011]}, "method": {"name": "r²SCAN supercell at one k-point, searched from several starting structures in PBEsol, relaxed in VASP, given its energies by single points in our DFT code, corrected for its size, and set against HSE06's band edges", "program": "VASP 6.6.1 for the supercells' structures, with our DFT code for their energies, our DFT code for the band edges and the permittivity, and pydefect 0.10.1 for the correction", "known_error": "Twenty donors' levels were 0.15 eV from measured ones on average, but the seven deeper than 0.1 eV were 0.4 off and the worst 1.4; formation energies were 0.5 eV off for Schottky and Frenkel pairs, nearly all in halides, and a like calculation of neutral oxygen vacancies was 0.8 eV off. All those tests but the oxygen vacancies' had VASP's energies for the supercells, and not our DFT code's. The cells weren't relaxed again in our DFT code, which would usually change the energies only slightly. A capture's relaxation and emission peak are more sensitive to that."}, "notes": ["Only the nearest neighbours are listed, so longer bonds may be left out. In such a compound of Bi, HSE06's gap may be too wide as well as too narrow, and the levels' depths err with it. The edges' error also passes into the formation energies of charged states, and of those with a shallow or localised carrier.", "The remaining notes are on the crystal's structure and ground state.", "With spin–orbit coupling a gap in r²SCAN is usually too narrow, so it needn't be nearer the real one than the gap without."], "caution": "Some of these results are doubtful; see the notes after them.", "values": {"host_band_gap_eV": 4.93, "stable_charges": [1, 0, -1], "transition_levels": [{"charges": "+1/0", "above_valence_band_eV": 3.82, "below_conduction_band_eV": 1.11, "kind": "electron localised at the defect"}, {"charges": "0/-1", "above_valence_band_eV": null, "below_conduction_band_eV": null}], "formation_energy_with_fermi_level_at_valence_band_top_eV": {"+1": -1.06, "0": 2.75, "-1": 7.19}, "formation_energy_with_fermi_level_in_mid_gap_eV": 1.4, "growth_for_these_energies": {"favours_the_defect": "most", "chemical_potentials_from_elements_at_0_K_eV": {"Cl": -1.83, "O": -2.41}, "in_equilibrium_with": ["elemental Bi", "solid BiPO₄ from the Materials Project", "solid BiOCl from the Materials Project", "solid Sr₅(PO₄)₃Cl from the Materials Project"]}, "unpaired_electrons": {"+1": 0, "0": 1, "-1": 0}, "capture_of_a_carrier": {"charge_before": 0, "captures": "hole", "zero_phonon_line_eV": 3.82, "relaxation_energy_eV": 1.06, "mean_phonon_energy_meV": 50, "huang_rhys_factor": null, "classical_barrier_to_nonradiative_capture_eV": 1.79, "emission_peak_if_radiative_eV": 2.76, "emission_width_at_300_K_eV": 0.63}}, "structure": {"cell": {"a": 6.979, "b": 7.625, "c": 9.215, "alpha": 107.25, "beta": 93.22, "gamma": 112.18}, "sites": [["Sr", "1a", 0, 0, 0], ["Bi", "2i", 0.1941, 0.6954, 0.6731], ["Bi", "2i", 0.3322, 0.1262, 0.5102], ["Bi", "2i", 0.4352, 0.7892, 0.0837], ["P", "2i", 0.0475, 0.2684, 0.7581], ["P", "2i", 0.3456, 0.3982, 0.2576], ["O", "2i", 0.0477, 0.7891, 0.4142], ["O", "2i", 0.1228, 0.8269, 0.1556], ["O", "2i", 0.1288, 0.261, 0.2782], ["O", "2i", 0.1493, 0.5005, 0.8333], ["O", "2i", 0.2123, 0.1779, 0.76], ["O", "2i", 0.3226, 0.9057, 0.9011], ["O", "2i", 0.353, 0.3261, 0.0844], ["O", "2i", 0.3737, 0.6196, 0.314], ["O", "2i", 0.4449, 0.9702, 0.6343], ["O", "2i", 0.4805, 0.6218, 0.6457]], "relaxed_in": "r²SCAN", "starting_structure": "a measured one from the Crystallography Open Database"}, "ground_state": {"method": "r²SCAN", "program": "our DFT code", "energy_above_hull_meV_per_atom": 0, "magnetic_order": "none"}, "notes_on_the_results": {"notes": ["Charges from +1 to −1 were calculated, in a supercell of 93 atoms whose images lie 10.1 Å apart. There, at one mean-value k-point, away from Γ, VASP relaxed 13 defect structures with PBEsol, and then, with r²SCAN, the best at each charge that the defect held. A relaxation stops, often at its first step in the second functional, once it is predicted to gain under 4 meV more in the first or 8 meV in the second, and that gain is counted. One that runs out of steps may have up to 50 meV left. The size correction (after Kumagai and Oba) uses a static permittivity of 17 to 58 by axis. Of three sites it is on the one that is lowest at a charge of +1, by 0.96 and 1.07 eV in PBEsol. Its other charges were started only there, and on another site its levels may differ. Of the ten sites that O has, only three were calculated.", "Aligned by the mean electrostatic potential, HSE06's valence-band top lies 0.61 eV below r²SCAN's, and its conduction-band bottom 0.21 eV above r²SCAN's, whose gap is 4.11 eV with the supercell's settings. These values leave out spin–orbit coupling, which narrows the ground state's gap by 0.55 eV. Unless it is said below, a deep level stays put while those edges move, so its depth changes by that edge's shift.", "The formation energies and levels are from single points in our DFT code with r²SCAN, at the same k-point, on the structures that VASP relaxed: the perfect cell's and the defect's at charges of +1, 0 and −1, and also as the trapped electron distorts it. The elements' energies are our DFT code's too, as the chemical potentials are. The structures, the spins, the orbitals that decide which states count and the relaxation that follows a capture are VASP's. So are r²SCAN's own gap and band edges above, and the energy by which the perfect crystal traps a carrier, which therefore compares only roughly with the energies here.", "At the level (+1/0) the electron is localised on a pair of Bi that were 3.41 Å apart. Its energy is taken from the orbital that it fills, in the distorted cell with that orbital empty, since r²SCAN would spread it out, and moves with the conduction-band bottom from r²SCAN to HSE06. The level (0/−1) isn't settled, since if the localised electron comes out too deep, it comes out too near the conduction band. The crossing (+1/−1) doesn't depend on that, and lies 4.13 eV above the valence-band top.", "At a charge of +1, it has 3 Bi at 2.51 to 2.80 Å, 5 O at 2.73 to 3.03 Å and 1 Sr at 2.83 Å, where O had 3 Bi at 2.12 to 2.35 Å, 5 O at 2.60 to 3.07 Å and 1 Sr at 2.74 Å. At a charge of −1, it has 3 Bi at 2.62 to 2.78 Å, 1 Sr at 2.67 Å and 7 O at 2.72 to 3.08 Å, where O had 3 Bi at 2.12 to 2.35 Å, 7 O at 2.60 to 3.07 Å and 1 Sr at 2.74 Å, and lies 0.3 Å off the site. At a charge of 0 the defect has the localised electron. It is shared by two Bi, which close from 3.41 to 3.22 Å and hold 43% and 18% of its orbital. Farther out, one Bi at 4.48 Å moves most, by 0.37 Å.", "At a charge of 0 the defect can capture a hole from the valence-band top, which frees 3.82 eV. The atoms then move, by 7.7 amu^½ Å in mass-weighted distance, and give 1.06 eV to phonons, so the emission peaks at 2.76 eV. Of that relaxation, 0.36 eV is the correction for the cell's size, mostly for the ions' polarisation beyond it. The motion and its forces are only those within the cell. By the forces that set off that motion, the phonons' mean energy is 50 meV, and so the Huang–Rhys factor is 21. That makes the band 0.55 eV wide at half its height in the cold, and 0.63 eV at 300 K. The two states' parabolas cross 1.8 eV up, which is the classical barrier to capture without light. Any error in HSE06's gap passes into these energies. Stiff modes rule the phonons' mean energy, and far softer ones the atoms' motion, so that Huang–Rhys factor can't be trusted. The hole is taken from its band's edge, though by this method it first traps itself in this crystal, by 0.52 eV, which would lower the zero-phonon line by as much. In our tests in GaN, this method's emission peaks were 0.15 to 0.9 eV too low.", "By this method an electron also traps itself in the perfect crystal, by 0.78 eV, so no more than the rest of its depth binds it to the defect.", "These numbers aren't settled, and are only for information. Counted from the valence-band top, the runs put the level (0/−1) at 4.44 eV.", "Cl₂ and O₂ are taken as no richer than at 1000 K and 1 bar, and all else is at 0 K. With the Fermi level less than 1.06 eV above the valence-band top its energy is below zero, so it would form until it had pushed the Fermi level back. The supercell's shape and volume were held, and the strain around this Cl reaches its images, so the formation energies may be too high or too low.", "The remaining notes are on the crystal's structure and ground state.", "Without spin–orbit coupling, a wide gap in r²SCAN of an oxide of Bi is typically within about 10% of the measured edge of absorption."]}, "run_times": {"this_property": ["Our DFT code, r²SCAN single point (31 atoms, 24 k-points): 7 s on 16 vCPUs (AMD EPYC).", "Our DFT code, r²SCAN single point, 5 runs (93 atoms, 1 k-point): from 1.8 min to 4.2 min (spin-polarised) on 4 vCPUs (Intel Xeon), summing to 15 min.", "Our DFT code, HSE06 single point with band energies (31 atoms, 18 k-points, bands at 4 k-points): 3.6 min on 16 vCPUs (AMD EPYC).", "Our DFT code, r²SCAN single point with band energies (31 atoms, 60 k-points, bands at 4 k-points): 19 s on 16 vCPUs (AMD EPYC).", "Our DFT code, r²SCAN single point with band energies (31 atoms, 60 k-points, bands at 13 k-points): 3.1 min on 4 vCPUs (Intel Xeon).", "Our DFT code, r²SCAN DFPT Γ-point phonons, permittivity and Born charges with their ground state (31 atoms, 24 k-points, further k-points of its own for the field's response): 2.0 min on 16 vCPUs (AMD EPYC).", "pydefect, finite-size charge corrections, 19 runs: 2 to 5 s each on 4 vCPUs (AMD EPYC), summing to 53 s.", "Its runs, timed or not, include those on the perfect crystal, and any on an element, but not those behind its hull of competing phases."]}}